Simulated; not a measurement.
{"formula": "BiCuS2", "space_group": "Pnma", "property": "point defect", "of": {"defect": "Cu vacancy"}, "method": {"name": "r²SCAN+rVV10 supercell at one k-point, searched from several starting structures in PBEsol, corrected for its size, and set against HSE06's band edges", "program": "VASP 6.6.1, with our DFT code for the band edges and the permittivity, and pydefect 0.10.1 for the correction", "known_error": "This sort of defect wasn't checked systematically, but donors' levels deeper than 0.1 eV were 0.4 eV from measured ones on average, and anion vacancies' 0.6 eV; formation energies were 0.5 eV off for Schottky and Frenkel pairs, nearly all in halides, and a like calculation of neutral oxygen vacancies was 0.8 eV off."}, "notes": ["Charges from +1 to −1 were calculated, in a supercell of 64 atoms whose images lie 9.9 Å apart. There, at one mean-value k-point, away from Γ, VASP relaxed seven defect structures with PBEsol, and then, with r²SCAN+rVV10, the best at each charge that the defect held. A relaxation stops, often at its first step in the second functional, once it is predicted to gain under 4 meV more in the first or 8 meV in the second, and that gain is counted. One that runs out of steps may have up to 50 meV left. The size correction (after Kumagai and Oba) uses a static permittivity of 17 to 38 by axis.", "The remaining notes are on the crystal's structure and ground state.", "r²SCAN+rVV10 puts Cu's and Ag's filled d levels too high, so such a compound's gap is typically 0.6 to 1.1 eV too narrow, and can close.", "With spin–orbit coupling a gap in r²SCAN+rVV10 is usually too narrow, so it needn't be nearer the real one than the gap without."], "caution": "Some of these results are doubtful; see the notes after them.", "structure": {"cell": {"a": 6.18, "b": 3.891, "c": 14.362}, "sites": [["Bi", "4c", 0.2323, 0.25, 0.0623], ["Cu", "4c", 0.2443, 0.25, 0.8285], ["S", "4c", 0.1389, 0.25, 0.4011], ["S", "4c", 0.377, 0.25, 0.6804]], "relaxed_in": "r²SCAN+rVV10", "starting_structure": "a measured one from the Crystallography Open Database"}, "values": {"host_band_gap_eV": 1.3, "stable_charges": [0, -1], "transition_levels": [{"charges": "0/-1", "above_valence_band_eV": 0.06, "below_conduction_band_eV": 1.24, "kind": "shallow acceptor"}], "formation_energy_with_fermi_level_at_valence_band_top_eV": {"0": 1.21, "-1": 1.26}, "formation_energy_with_fermi_level_in_mid_gap_eV": 0.61, "growth_for_these_energies": {"favours_the_defect": "most", "chemical_potentials_from_elements_at_0_K_eV": {"Cu": -0.05}, "in_equilibrium_with": ["solid Bi₂S₃ from the Materials Project", "solid Cu₃S₂ (structure by analogy)"]}, "opposite_growth": {"chemical_potentials_from_elements_at_0_K_eV": {"Cu": 0.0}, "in_equilibrium_with": ["elemental Cu"], "adds_to_formation_energy_eV": 0.05}}, "ground_state": {"method": "r²SCAN+rVV10", "program": "our DFT code", "energy_above_hull_meV_per_atom": 0, "magnetic_order": "none"}, "notes_on_the_results": {"notes": ["Aligned by the mean electrostatic potential, HSE06's valence-band top lies 0.55 eV below r²SCAN+rVV10's, and its conduction-band bottom 0.03 eV above r²SCAN+rVV10's, whose gap is 0.72 eV with the supercell's settings. These values leave out spin–orbit coupling, which narrows the ground state's gap by 0.17 eV. Unless it is said below, a deep level stays put while those edges move, so its depth changes by that edge's shift.", "The level (0/−1) is shallow: no deeper state of its hole was found by a search that began in PBEsol, and a hydrogen-like model with a calculated band mass of 2.1 free-electron masses binds it by roughly 0.058 eV.", "At a charge of −1, its 4 nearest S (at first 2.27 to 2.32 Å away) move by under 0.05 Å on average.", "With the Fermi level at the valence-band top, the formation energy is 2.67 eV at a charge of +1. By these runs that charge is never stable, and in a larger cell the defect may not keep it.", "With the Fermi level less than 0.03 eV below the conduction-band bottom its energy is below zero, so it would form until it had pushed the Fermi level back."]}, "run_times": {"this_property": ["Our DFT code, r²SCAN single point, 2 runs (16 atoms): 7 s (24 k-points) and 14 s (112 k-points) on 4 vCPUs (AMD EPYC).", "Our DFT code, r²SCAN single point with band energies, 2 runs (16 atoms, 80 k-points): 9 s (bands at 52 k-points) and 12 s (bands at 103 k-points) on 16 vCPUs (AMD EPYC).", "Our DFT code, r²SCAN single point with band energies, 2 runs (16 atoms): 16 s (80 k-points, bands at 22 k-points) and 18 s (64 k-points, bands at 4 k-points) on 4 vCPUs (AMD EPYC).", "Our DFT code, HSE06 single point with band energies (16 atoms, 64 k-points, bands at 5 k-points): 2.5 min on 32 vCPUs (AMD EPYC).", "Our DFT code, r²SCAN DFPT Γ-point phonons, permittivity and Born charges with their ground state (16 atoms, 80 k-points, 288-point k-mesh for the density and further k-points of its own for the field's response): 4.0 min on 16 vCPUs (AMD EPYC).", "pydefect, finite-size charge corrections, 6 runs: 2 to 3 s each on 4 vCPUs, summing to 15 s.", "Its runs, timed or not, include those on the perfect crystal, and any on an element, but not those behind its hull of competing phases."]}}